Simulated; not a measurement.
{"formula": "Cr4GaGeC2", "space_group": "P-6m2", "property": "magnetic ordering temperature, exchange couplings and magnons", "method": {"name": "r²SCAN linear response, with a classical Monte Carlo", "program": "The DFT code and UppASD 6.0.2"}, "notes": ["The spins are turned slightly, with all the electrons free to relax, and the energy is mapped on E = −Σ J e·e over pairs of unit vectors, so a positive J favours parallel spins.", "The model leaves out anisotropy, which can hold a collinear order against a small gain.", "The Curie–Weiss temperature is much rougher than an ordering temperature, and can have the wrong sign where couplings compete.", "A coupling's neighbours are the number of such pairs that an atom of its first site has, on average.", "An element's sites are numbered as they come in the structure.", "The remaining notes are on the crystal's structure and ground state.", "r²SCAN puts the magnetic metals Cr, Fe and Co too low in energy beside many of their compounds, so one that has been made can seem unstable, most of all where that element is among its competing phases.", "r²SCAN can give a metal moments that are too large, or that the real one lacks, and can choose the wrong order."], "caution": "Some of these results are doubtful; see the notes after them.", "values": {"curie_temperature_K": null, "mean_field_temperature_K": null, "curie_weiss_temperature_K": 349, "model_keeps_the_order": false, "magnon_bandwidth_meV": null, "mean_spins_with_what_they_induce_μB": {"Cr1": 2.1, "Cr2": 1.96}, "chief_couplings": [{"pair": "Cr1–Cr2", "distance_Å": 2.69, "neighbours": 3, "spins": "opposed", "J_meV": -5.7}, {"pair": "Cr1–Cr2", "distance_Å": 4.02, "neighbours": 3, "spins": "opposed", "J_meV": -0.7}, {"pair": "Cr1–Cr1", "distance_Å": 2.99, "neighbours": 6, "spins": "parallel", "J_meV": 25.3}, {"pair": "Cr1–Cr1", "distance_Å": 4.01, "neighbours": 1, "spins": "parallel", "J_meV": 99.2}, {"pair": "Cr1–Cr1", "distance_Å": 5.0, "neighbours": 6, "spins": "parallel", "J_meV": -13.8}, {"pair": "Cr1–Cr1", "distance_Å": 5.98, "neighbours": 6, "spins": "parallel", "J_meV": -12.7}, {"pair": "Cr2–Cr2", "distance_Å": 2.99, "neighbours": 6, "spins": "parallel", "J_meV": 10.6}, {"pair": "Cr2–Cr2", "distance_Å": 4.13, "neighbours": 1, "spins": "parallel", "J_meV": 160.9}, {"pair": "Cr2–Cr2", "distance_Å": 5.1, "neighbours": 6, "spins": "parallel", "J_meV": -16.9}]}, "structure": {"cell": {"a": 2.991, "c": 12.269}, "sites": [["Cr", "2g", 0, 0, 0.3367], ["Cr", "2h", "1/3", "2/3", 0.1683], ["Ga", "1a", 0, 0, 0], ["Ge", "1d", "1/3", "2/3", 0.5], ["C", "2i", "2/3", "1/3", 0.2519]], "relaxed_in": "r²SCAN", "starting_structure": "a calculated one, made by putting other elements into a structure from the Materials Project or the Crystallography Open Database and relaxing it with the learned potential PET-OMat"}, "ground_state": {"method": "r²SCAN", "program": "dft", "energy_above_hull_meV_per_atom": 3, "magnetic_order": "ferrimagnetic"}, "notes_on_the_results": {"notes": ["In this calculation it is a metal.", "All of one atom's couplings add up to: Cr1 +175, Cr2 +136 meV. In such a sum each counts as positive where it favours this order. The model fades them out between 12 and 24 Å, and each sum is of the faded ones, though the chief couplings are given whole. In the model, parallel spins lie 34 meV per spin above this order, with the structure held.", "Cooled in UppASD, the model ends in a spiral or canted state, 45 meV per spin below this order. That gain is 36.3% of the cooled state's energy. In that state the Cr1–Cr1 pairs at 2.99 Å that are parallel in this order have a mean cosine of −0.50, and the Cr2–Cr2 pairs at 5.10 Å that are parallel in this order have a mean cosine of −0.50.", "In a classical Monte Carlo (UppASD) the cooled state orders at 702 K, against 1190 K in mean field. Since that state isn't the collinear order that was calculated, neither of its temperatures is given as a value. Couplings from small turns may not hold so far from the calculated order, so they suggest only that turning some spins would lower it. In a ferrimagnet the Curie–Weiss temperature describes only the susceptibility far above the transition, and says little about the transition itself.", "The response is on a k-mesh of 1,156 points, with a smearing of 0.1 eV.", "A metal's distant couplings converge slowly. In our test on 142 metals of up to 16 atoms, by the force theorem, a k-mesh 1.5 times as fine, with the couplings faded out by 36 Å, changed the mean-field temperature by a median 1%. It changed those stiffnesses and magnon speeds that we would give as values by a median 3%, and one in ten by over 14%, and it reversed the order's stability against small turns in 9 of the metals."]}, "run_times": {"this_property": ["r²SCAN single point (8 atoms, 243 k-points, spin-polarised, light settings): 10 s on 4 vCPUs (AMD EPYC).", "r²SCAN single point with exchange couplings (8 atoms, 1,156 k-points, spin-polarised): 22 min on 16 vCPUs (Intel Xeon).", "UppASD, classical Heisenberg Monte Carlo temperature scan with the model's ground state (4 spins and 4,800 couplings per cell, supercells of some thousands of spins): 37 min on 4 vCPUs (AMD EPYC).", "Together these used 8.4 vCPU-hours."]}}